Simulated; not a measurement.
{"formula": "Zr4InAsN2", "space_group": "P-6m2", "property": "Bader charges", "method": {"name": "r²SCAN, with Bader's analysis of the density", "program": "our DFT code", "known_error": "In our tests on over 100 crystals, our DFT code's and VASP's mean charges of an element differed by 0.01 e in the median, and by about 0.3 e at most, in perchlorates, where our DFT code's match a calculation with all the electrons."}, "notes": ["Sites are numbered by element in the order of the structure's list, and are given only where an element's atoms differ by 0.05 e or more.", "A Bader charge is not an oxidation state: in a salt it's usually smaller, and in an alloy it also counts how the atoms share the space.", "Our own script averages the atoms' charges, and gives any maximum of the density on a bond between two like atoms of a non-metal or metalloid to those atoms.", "Electrons between the atoms, as in an electride, count as an atom's unless the density has a maximum there."], "values": {"mean_charges_e": {"Zr": 1.61, "In": -1.0, "As": -1.48, "N": -1.98}, "charges_of_unlike_sites_e": {"Zr1": 1.71, "Zr2": 1.51}, "mean_basin_volumes_Å3": {"Zr": 14.0, "In": 28.7, "As": 22.7, "N": 13.1}}, "structure": {"cell": {"a": 3.377, "c": 13.547}, "sites": [["Zr", "2g", 0, 0, 0.3608], ["Zr", "2h", "1/3", "2/3", 0.1808], ["In", "1a", 0, 0, 0], ["As", "1d", "1/3", "2/3", 0.5], ["N", "2i", "2/3", "1/3", 0.2684]], "relaxed_in": "r²SCAN", "starting_structure": "a calculated one from the Open Quantum Materials Database"}, "ground_state": {"method": "r²SCAN", "program": "our DFT code", "energy_above_hull_meV_per_atom": 68, "magnetic_order": "none"}, "run_times": {"this_property": ["Our DFT code, r²SCAN single point with Bader charges (8 atoms, 900 k-points): 26 s on 4 vCPUs (AMD EPYC)."]}}